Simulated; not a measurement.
{"formula": "SrCu2In5", "space_group": "Immm", "property": "relaxed structure and formation energy", "method": {"name": "r²SCAN", "program": "dft", "known_error": "On alloys and other crystals with few anions or none in our tests, it missed measured formation enthalpies by 0.05 eV per atom and volumes by 1.5% on average. Its competing phases and elements may have used one too. Put on one zero, their energies agreed within 0.13 meV per atom in nine of ten, but about one magnetic run in fifty ended in another state."}, "notes": ["A learned potential took the relaxation's first steps, and DFT finished it. No distortion of lower symmetry was looked for, except any that an order of spins or orbitals brings, so the crystal may be unstable against one.", "The hull is built from a list of measured and predicted phases of these elements, in the same method. Most of those were relaxed by a learned potential and then loosely by DFT, which in a few left the potential's cell as it was.", "In our tests the cohesive energies of 22 transition metals missed by 0.4 eV per atom on average, and a compound carries its elements' errors in proportion.", "The states at the Fermi level are averaged over about 0.1 eV.", "A label such as In1 counts that element's sites, in the structure's order.", "Our list of phases has no other structure of this formula, so none was compared."], "values": {"formation_energy_eV_per_atom": -0.259, "energy_above_hull_meV_per_atom": 22, "cohesive_energy_eV_per_atom": 2.96, "band_gap_eV": 0.0, "states_at_fermi_level_per_eV_per_atom": 0.28, "unenhanced_sommerfeld_coefficient_mJ_per_K2_per_mol_of_atoms": 0.66, "density_g_per_cm3": 7.14, "volume_Å3_per_atom": 22.92, "magnetic_order": "none", "dimensions_of_bonding": 3, "is_polar": false, "nearest_neighbours_Å": {"Cu–In": 2.61, "Sr–Cu": 3.52}, "neighbours": {"Sr": "4 Cu at 3.52 Å and 14 In (8 at 3.62, 2 at 3.89 and 4 at 4.03 Å)", "Cu": "7 In (1 at 2.61, 2 at 2.62 and 4 at 2.84 Å) and 2 Sr at 3.52 Å", "In1": "2 Cu at 2.61 Å (180° apart), 8 In at 3.14 Å and 2 Sr at 3.89 Å", "In2": "3 Cu (1 at 2.62 and 2 at 2.84 Å), 6 In (1 at 3.05, 4 at 3.14 and 1 at 3.28 Å) and 3 Sr (2 at 3.62 and 1 at 4.03 Å)"}, "lowest_mixture_of_other_formulas": [{"formula": "CuIn2", "space_group": "Fm-3m", "share_of_atoms": 0.487, "formation_energy_eV_per_atom": -0.078, "structure_is_by_analogy": true}, {"formula": "SrIn2", "space_group": "P6_3/mmc", "share_of_atoms": 0.338, "formation_energy_eV_per_atom": -0.621, "structure_is_from": "the Materials Project"}, {"formula": "SrCu7In6", "space_group": "Cmcm", "share_of_atoms": 0.175, "formation_energy_eV_per_atom": -0.191, "structure_is_from": "the Materials Project"}], "energy_above_that_mixture_meV_per_atom": 22}, "structure": {"cell": {"a": 4.386, "b": 7.787, "c": 10.737}, "sites": [["Sr", "2a", 0, 0, 0], ["Cu", "4j", 0.5, 0, 0.2567], ["In", "2d", 0.5, 0, 0.5], ["In", "8l", 0, 0.196, 0.347]], "relaxed_in": "r²SCAN", "before_relaxation": {"source": "a calculated one from the Alexandria database", "space_group": "C2/m", "cell": {"a": 11.636, "b": 7.925, "c": 4.442, "beta": 111.16}, "sites": [["Sr", "2a", 0, 0, 0], ["Cu", "4i", 0.2554, 0, 0.7509], ["In", "2b", 0, 0.5, 0], ["In", "8j", 0.1521, 0.3028, 0.6557]]}}, "notes_on_the_results": {"notes": ["The crystal's relaxation began in space group C2/m with 8 atoms in the primitive cell, and ended within 0.03 Å of the higher symmetry of space group Immm.", "The formation energy is relative to fcc Sr (ferromagnetic in r²SCAN, unlike the real metal; the moments lower it by about 8 meV per atom), fcc Cu and tetragonal In.", "The relaxed crystal is itself among the listed phases, one from Alexandria.", "No moments survive from a start with parallel spins."]}, "run_times": {"relaxation_and_ground_state": ["The learned potential PET-MAD, first guess at the structure, which DFT may not use (8 atoms): 11 s on 4 vCPUs (Intel Xeon).", "r²SCAN single point, 3 runs (8 atoms): from 10 s (45 k-points, spin-polarised) to 17 s (192 k-points, spin-polarised, light settings) on 4 vCPUs (AMD EPYC), summing to 39 s.", "r²SCAN relaxation, 2 runs (8 atoms): 13 s (224 k-points, 6 steps) and 38 s (539 k-points, 5 steps) on 16 vCPUs (AMD EPYC).", "r²SCAN single point with band energies (8 atoms, 288 k-points, bands at 304 k-points): 17 s on 16 vCPUs (AMD EPYC).", "Together these used 21 vCPU-minutes."]}}